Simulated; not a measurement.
{"formula": "Ba3MgPa2O9", "space_group": "P-3m1", "property": "effective masses", "method": {"name": "r²SCAN without spin–orbit coupling or phonons, as the bare bands' conductivity masses, averaged over each edge's carriers at 300 K", "program": "The DFT code and BoltzTraP2 26.3.1"}, "notes": ["A carrier's mass is the harmonic mean over directions.", "The distance to the next band is the least at one k-point, among the states within 0.1 eV of the edge.", "In reality an actinide's 5f bands are much changed by spin–orbit coupling and by correlation, which are left out, so the figures for any edge that is made of them are only a rough guide.", "The remaining notes are on the crystal's structure and ground state.", "Few compounds of Pa have been made, so a missing competing phase is likelier than usual.", "Where empty 5f levels set the gap, that in r²SCAN can be far narrower than a hybrid functional's, and we haven't tested it against measurement.", "With spin–orbit coupling a gap in r²SCAN is usually too narrow, so it needn't be nearer the real one than the gap without."], "caution": "Some of these results are doubtful; see the notes after them.", "values": {"electron_mass_mₑ": 13, "electron_masses_by_direction_mₑ": {"in the ab plane": 16, "along c": 8.9}, "electron_density_of_states_mass_mₑ": 16, "effective_density_of_conduction_states_at_300_K_per_cm3": 1.6e+21, "conduction_bottom_at": "L", "distance_to_the_next_conduction_band_eV": 0.0, "hole_mass_mₑ": 2.2, "hole_masses_by_direction_mₑ": {"in the ab plane": 4.0, "along c": 1.1}, "hole_density_of_states_mass_mₑ": 4.1, "effective_density_of_valence_states_at_300_K_per_cm3": 2.1e+20, "valence_top_at": "K", "distance_to_the_next_valence_band_eV": 0.0}, "structure": {"cell": {"a": 6.074, "c": 7.519}, "sites": [["Ba", "1a", 0, 0, 0], ["Ba", "2d", "1/3", "2/3", 0.3501], ["Mg", "1b", 0, 0, 0.5], ["Pa", "2d", "1/3", "2/3", 0.8198], ["O", "3e", 0.5, 0, 0], ["O", "6i", 0.1656, 0.8344, 0.6634]], "relaxed_in": "r²SCAN", "starting_structure": "a calculated one from the Alexandria database"}, "ground_state": {"method": "r²SCAN", "program": "dft", "energy_above_hull_meV_per_atom": 11, "magnetic_order": "none"}, "notes_on_the_results": {"notes": ["HSE06 puts the conduction bottom at Γ, so the electrons' masses may differ from these.", "With spin–orbit coupling the conduction bottom is at A, so the electrons' masses may differ from these.", "With spin–orbit coupling the valence top is at A, so the holes' masses may differ from these."], "on_the_method": {"known_error": "We have no test on bands as narrow as its electrons', whose masses depend strongly on the functional, and whose real carriers often hop as small polarons."}}, "run_times": {"this_property": ["r²SCAN single point with band energies, 2 runs (15 atoms, 36 k-points): 5 s (bands at 10 k-points) and 8 s (bands at 38 k-points) on 4 vCPUs (AMD EPYC).", "r²SCAN single point with band energies, 4 runs (15 atoms, 36 k-points): from 13 s (bands at 232 k-points) to 30 s (bands at 320 k-points) on 16 vCPUs (Intel Xeon), summing to 82 s.", "BoltzTraP2, band interpolation and Boltzmann transport (15 atoms, 7 bands, 495 irreducible k-points): 18 s on 4 vCPUs (Intel Xeon).", "Together these used 24 vCPU-minutes."]}}